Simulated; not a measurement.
{"formula": "CoI2", "space_group": "P-3m1", "property": "the gap and the moments in a hybrid functional", "method": {"name": "a hybrid functional, starting from the crystal as relaxed in r²SCAN+U+rVV10 (U = 2.3 eV on Co)", "program": "dft", "settings": {"hybrid": "B3LYP"}, "run_in": "B3LYP", "as_run": ["The DFT code calculated the crystal as relaxed in r²SCAN+U+rVV10, with no atom moved and in its magnetic order, in B3LYP, which has 20% exact exchange at every range, with parameters fitted to molecules."], "in_general": "Bands and any moments are made self-consistent in the hybrid from the ground state's magnetic order, with atoms held and without spin–orbit coupling. The less a crystal screens, the more exact exchange it needs. In our tests against 125 nonmagnetic solids' measured gaps, HSE06 was mostly nearer where PBE0 gave under 5 eV, which averaged 0.5 too wide. PBE0 was nearer above. Beyond 6.5 eV both fell short. The DFT code gives the levels and the moments, and our own scripts find the band edges among them.", "caveats": ["Spin–orbit coupling, which is left out, may narrow this gap. In our tests on 207 iodides, pooled over methods from PBE and r²SCAN to hybrids and G₀W₀, it took 0.2 eV off the gap in the median, and up to 0.5."]}, "structure": {"cell": {"a": 4.039, "c": 6.642}, "sites": [["Co", "1a", 0, 0, 0], ["I", "2d", "1/3", "2/3", 0.2357]], "relaxed_in": "r²SCAN+U+rVV10 (U = 2.3 eV on Co)", "starting_structure": "a calculated one from the Materials Project"}, "values": {"band_gap_by_B3LYP_in_eV": 2.67}, "notes_on_the_results": {"notes": ["The DFT code calculated the crystal as relaxed in r²SCAN+U+rVV10, with no atom moved and in its magnetic order, in B3LYP, which has 20% exact exchange at every range, with parameters fitted to molecules.", "Band gap (B3LYP): 2.67 eV, direct. That is in the zone of the magnetic cell, which is twice as large as the crystal's primitive cell and folds its bands. Spin–orbit coupling, which is left out, may narrow this gap. In our tests on 207 iodides, pooled over methods from PBE and r²SCAN to hybrids and G₀W₀, it took 0.2 eV off the gap in the median, and up to 0.5. r²SCAN+U+rVV10's own gap is 2.00 eV, and its least direct gap is 2.02 eV.", "Moments in B3LYP: Co 2.57 (2.62 before) μB, with a net moment of 0.00 μB per formula unit."]}, "run_times": {"this_calculation": ["B3LYP single point with band energies (6 atoms, 50 k-points, bands at 5 k-points, spin-polarised): 3.0 min on 16 vCPUs (Intel Xeon)."]}}